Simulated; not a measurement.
{"formula": "Li8CuN3", "space_group": "C2/m", "property": "relaxed structure and formation energy", "method": {"name": "r²SCAN", "program": "dft", "known_error": "On compounds other than oxides and halides in our tests, it missed measured formation enthalpies by 0.06 eV per atom and volumes by 1.6% on average. Its competing phases and elements may have used any of our builds. Put on one zero, their energies agreed within 0.13 meV per atom in nine of ten, but about one magnetic run in fifty ended in another state."}, "notes": ["A learned potential took the relaxation's first steps, and DFT finished it. No distortion of lower symmetry was looked for, except any that an order of spins or orbitals brings, so the crystal may be unstable against one.", "The hull is built from a list of measured and predicted phases of these elements, in the same method. Most of those were relaxed by a learned potential and then loosely by DFT, which in a few left the potential's cell as it was.", "In our tests the cohesive energies of 22 transition metals missed by 0.4 eV per atom on average, and a compound carries its elements' errors in proportion.", "A label such as Li1 counts that element's sites, in the structure's order.", "The formation energy is relative to bcc Li, fcc Cu and N₂ molecules.", "Our list of phases has no other structure of this formula, so none was compared."], "structure": {"cell": {"a": 9.814, "b": 3.625, "c": 7.311, "beta": 98.74}, "sites": [["Li", "4i", 0.0339, 0, 0.3711], ["Li", "4i", 0.3038, 0, 0.9746], ["Li", "4i", 0.3267, 0, 0.3366], ["Li", "4i", 0.3887, 0, 0.7212], ["Cu", "2a", 0, 0, 0], ["N", "2d", 0, 0.5, 0.5], ["N", "4i", 0.1631, 0, 0.1644]], "relaxed_in": "r²SCAN", "before_relaxation": {"source": "a calculated one from the Alexandria database", "space_group": "C2/m", "cell": {"a": 9.904, "b": 3.66, "c": 7.377, "beta": 98.78}, "sites": [["Li", "4i", 0.0311, 0, 0.3685], ["Li", "4i", 0.3058, 0, 0.9776], ["Li", "4i", 0.326, 0, 0.3383], ["Li", "4i", 0.386, 0, 0.7188], ["Cu", "2a", 0, 0, 0], ["N", "2d", 0, 0.5, 0.5], ["N", "4i", 0.1632, 0, 0.1647]]}}, "values": {"formation_energy_eV_per_atom": -0.436, "energy_above_hull_meV_per_atom": 0, "cohesive_energy_eV_per_atom": 3.01, "band_gap_eV": 0.7, "gap_is_direct": false, "least_direct_gap_eV": 1.06, "density_g_per_cm3": 2.08, "volume_Å3_per_atom": 10.71, "magnetic_order": "none", "dimensions_of_bonding": 3, "is_polar": false, "nearest_neighbours_Å": {"Cu–N": 1.85, "Li–N": 1.88, "Li–Li": 2.09}, "neighbours": {"Li1": "5 Li (1 at 2.09, 2 at 2.12 and 2 at 2.71 Å), 3 N (2 at 2.09 and 1 at 2.12 Å) and 1 Cu at 2.68 Å", "Li2": "3 N (1 at 2.10 and 2 at 2.13 Å) [LiN₃, with angles of 117 and 119°]", "Li3": "2 N at 1.88 and 1.92 Å (177° apart) and 6 Li at 2.62 to 2.79 Å", "Li4": "3 N at 2.09 Å and 3 Li (2 at 2.12 and 1 at 2.14 Å)", "Cu": "2 N at 1.85 Å (180° apart) and 6 Li (4 at 2.63 and 2 at 2.68 Å)", "N1": "8 Li (2 at 1.92 and 6 at 2.09 Å) [NLi₈ hexagonal bipyramid]", "N2": "1 Cu at 1.85 Å and 7 Li at 1.88 to 2.13 Å [distorted NCuLi₇ hexagonal bipyramid]"}, "shortest_distances_of_other_pairs_Å": {"Cu–Cu": 3.62}, "lowest_mixture_of_other_formulas": [{"formula": "Li5CuN2", "space_group": "Immm", "share_of_atoms": 0.667, "formation_energy_eV_per_atom": -0.428, "structure_is_from": "our own calculations"}, {"formula": "Li3N", "space_group": "P6/mmm", "share_of_atoms": 0.333, "formation_energy_eV_per_atom": -0.446, "structure_is_from": "the Materials Project"}], "energy_above_that_mixture_meV_per_atom": -1}, "notes_on_the_results": {"notes": ["Through its 2 to 3 N, each Li shares edges with 0 to 3 Li, and corners with 12 to 14 Li (Li–N–Li 82 to 180°). That count leaves out Cu.", "The relaxed crystal is itself among the listed phases, one from Alexandria.", "No moments survive from a start with parallel spins.", "The band gap is indirect, from the zone-boundary point k = (1, 0, −0.5) to the zone-boundary point k = (0.5, 0.5, 0). The least direct gap lies at the zone-boundary point k = (0, 0, 0.5). Here k is in the reciprocal axes of the conventional cell.", "At its size, the gap in r²SCAN is typically 20 to 40% too narrow, by our tests, and can be under half the real one."]}, "run_times": {"relaxation_and_ground_state": ["The learned potential PET-MAD, first guess at the structure, which DFT may not use (12 atoms): 13 s on 4 vCPUs (AMD EPYC).", "r²SCAN single point, 2 runs (12 atoms): 12 s (80 k-points, spin-polarised) and 25 s (300 k-points) on 4 vCPUs (Intel Xeon).", "r²SCAN relaxation (12 atoms, 80 k-points, 5 steps): 11 s on 4 vCPUs (Intel Xeon).", "r²SCAN single point with band energies (12 atoms, 200 k-points, bands at 265 k-points): 11 s on 16 vCPUs (Intel Xeon).", "r²SCAN single point with band energies (12 atoms, 200 k-points, bands at 17 k-points): 16 s on 4 vCPUs (Intel Xeon).", "Together these used 8.1 vCPU-minutes."]}}